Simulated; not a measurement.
{"formula": "NaI", "space_group": "Fm-3m", "property": "effective masses", "method": {"name": "r²SCAN+rVV10 without spin–orbit coupling or phonons, as the bare bands' conductivity masses, averaged over each edge's carriers at 300 K", "program": "The DFT code and BoltzTraP2 26.3.1", "known_error": "In our tests against HSE06 with spin–orbit coupling, r²SCAN's mean masses were 8% off for the electrons of 12 semiconductors and 13% off for the holes of nine, which were mostly too light."}, "notes": ["The distance to the next band is the least at one k-point, among the states within 0.1 eV of the edge.", "Spin–orbit coupling on its heavy atoms can change the masses markedly.", "Spin–orbit coupling splits a degenerate valence top, and in our tests on nine cubic crystals made the holes' density-of-states mass 1.8 times lighter.", "The remaining notes are on the crystal's structure and ground state.", "The gap of a halide in r²SCAN+rVV10 is typically 25 to 35% too narrow, by our tests.", "With spin–orbit coupling a gap in r²SCAN+rVV10 is usually too narrow, so it needn't be nearer the real one than the gap without."], "structure": {"cell": {"a": 6.396}, "sites": [["Na", "4a", 0, 0, 0], ["I", "4b", 0.5, 0.5, 0.5]], "relaxed_in": "r²SCAN+rVV10", "starting_structure": "a measured one from the Crystallography Open Database"}, "values": {"electron_mass_mₑ": 0.28, "electron_density_of_states_mass_mₑ": 0.28, "effective_density_of_conduction_states_at_300_K_per_cm3": 3.7e+18, "conduction_bottom_at": "Γ", "distance_to_the_next_conduction_band_eV": 3.8, "hole_mass_mₑ": 1.7, "hole_density_of_states_mass_mₑ": 4.8, "effective_density_of_valence_states_at_300_K_per_cm3": 2.6e+20, "valence_top_at": "Γ", "distance_to_the_next_valence_band_eV": 0.0}, "ground_state": {"method": "r²SCAN+rVV10", "program": "dft", "energy_above_hull_meV_per_atom": 0, "magnetic_order": "none"}, "notes_on_the_results": {"notes": ["Three bands meet at the valence top."]}, "run_times": {"this_property": ["r²SCAN+rVV10 single point with band energies, 6 runs (2 atoms, 5×5×5 k-mesh): from 4 s (bands at 35 k-points) to 5 s (bands at 320 k-points) on 4 vCPUs (AMD EPYC), summing to 28 s.", "BoltzTraP2, band interpolation and Boltzmann transport (2 atoms, 4 bands, 347 irreducible k-points): 20 s on 4 vCPUs (Intel Xeon).", "Together these used 3.2 vCPU-minutes."]}}